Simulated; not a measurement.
{"formula": "KSb2", "space_group": "C2/m", "property": "Mössbauer parameters", "of": {"nucleus": "121Sb"}, "method": {"name": "r²SCAN+rVV10", "program": "dft", "known_error": "In our tests its isomer shifts missed 16 measured ones by 0.5 mm/s on average, and its quadrupole couplings missed 83 measured ones of various elements, three of them Sb's, by 10% in the median."}, "notes": ["The parameters are for atoms at rest. Velocities are for the γ ray of 37.13 keV. The coupling is eQVzz, for the ground level's tabulated quadrupole moment Q of −543 mb (Stone, IAEA, INDC(NDS)-0833, 2021). A site's number counts its element's sites in the structure's order.", "The isomer shift is against InSb, from the density at the nucleus by a straight line that is fitted to the measured shifts of 16 sites. In our tests that line put InSb itself at +0.47 mm/s, and not at zero. How well it ranks similar crystals hasn't been tested.", "Spin–orbit coupling is left out, which can move the gradients at and beside Sb. In our tests it moved some heavy elements' by next to nothing, and Bi's in Bi₂Se₃ by over half."], "caution": "The crystal's structure or ground state is in some doubt; see the notes after the results.", "values": {"sites": {"Sb1": {"isomer_shift_mm_per_s": -1.86, "quadrupole_coupling_mm_per_s": 22.19, "Vzz_1e21_V_per_m2": -50.6, "asymmetry": 0.17, "Vzz_axis": "at 87° to its shortest bond (to Sb)"}, "Sb2": {"isomer_shift_mm_per_s": -0.99, "quadrupole_coupling_mm_per_s": 7.0, "Vzz_1e21_V_per_m2": -16.0, "asymmetry": 0.56, "Vzz_axis": "at 73° to its shortest bond (to Sb)"}}, "mean_isomer_shift_mm_per_s": -1.43}, "structure": {"cell": {"a": 14.058, "b": 4.257, "c": 7.056, "beta": 95}, "sites": [["K", "4i", 0.1325, 0, 0.1277], ["Sb", "4i", 0.1864, 0, 0.6307], ["Sb", "4i", 0.4471, 0, 0.3163]], "relaxed_in": "r²SCAN+rVV10", "starting_structure": "a calculated one from the Materials Project"}, "ground_state": {"method": "r²SCAN+rVV10", "program": "dft", "energy_above_hull_meV_per_atom": 0, "magnetic_order": "none"}, "notes_on_the_results": {"notes": ["By Löwdin's projections, Sb1's valence shell holds 1.78 s and 3.59 p electrons, of which the p orbital along the axis of Vzz holds 1.65 electrons, and the two across it 0.97 each on average; Sb2's valence shell holds 1.72 s and 3.46 p electrons, of which the p orbital along the axis of Vzz holds 1.32 electrons, and the two across it 1.07 each on average. These counts move charge from anions to cations, so they compare only between sites with like neighbours, and to about 0.03 electron. In our tests such counts followed large changes of a gradient, but not always those of about 10%. In a few test crystals an s electron was worth about −19 mm/s of shift, and a p electron +1.", "The remaining notes are on the crystal's structure and ground state.", "Only estimates put some other structures of this formula higher, so one may still be lower. They rest partly on a stored DFT result in the DFT code's r²SCAN, shifted by a fit to the scale of the DFT code's r²SCAN+rVV10, and partly on a structure that a learned potential relaxed, and DFT didn't.", "In r²SCAN+rVV10, a gap as narrow as this crystal's is often half the real one, or less."]}, "run_times": {"this_property": ["r²SCAN+rVV10 single point with electric field gradients (6 atoms, 200 k-points): 15 s on 4 vCPUs (AMD EPYC).", "r²SCAN+rVV10 single point (6 atoms, 200 k-points): 16 s on 4 vCPUs (AMD EPYC).", "Together these used 2.1 vCPU-minutes."]}}